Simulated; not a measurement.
{"formula": "KFeCr2O8", "space_group": "C2/m", "property": "electric field gradients and quadrupole couplings", "method": {"name": "r²SCAN+U (U = 2.5 eV on Fe and 1 eV on Cr)", "program": "dft", "known_error": "In our tests on 74 crystals, none a known magnet or with a U, 83 quadrupole couplings lay typically 10% from the measured ones, but small ones can be far off, and in four salts with nearly degenerate d orbitals Fe's Mössbauer splittings were mostly 1.6 to 3 times too large."}, "notes": ["The gradients are for atoms at rest. Vzz is the tensor's principal value of largest size. A coupling is the size of eQVzz/h, for the isotope's tabulated quadrupole moment Q (Stone, IAEA, INDC(NDS)-0833, 2021). A site's number counts its element's sites in the structure's order.", "The gradients are those of the magnetic state, whose order, uneven filling of the orbitals or slight distortion can give a site a gradient or an asymmetry that the structure's symmetry forbids. Where it makes a site's atoms differ, the largest is given. An NQR line leaves out the hyperfine field of that order, which would split it.", "The remaining notes are on the crystal's structure and ground state.", "In our tests on oxides, the gap in r²SCAN with a U missed measured ones by 0.5 eV on average, and was about as often too wide as too narrow.", "r²SCAN+U can choose the wrong magnetic order, or give one to a crystal that really has none."], "values": {"sites": {"K": {"Vzz_1e21_V_per_m2": -2.26, "asymmetry": 0.05, "Vzz_axis": "at 34° to its shortest bond (to O)", "isotope": "39K", "quadrupole_coupling_size_MHz": 3.3, "highest_NQR_line_MHz": 1.65}, "Fe": {"Vzz_1e21_V_per_m2": -0.37, "asymmetry": 0.39}, "Cr": {"Vzz_1e21_V_per_m2": 0.86, "asymmetry": 0.55, "isotope": "53Cr", "quadrupole_coupling_size_MHz": 3.13, "highest_NQR_line_MHz": 1.64}, "O1": {"Vzz_1e21_V_per_m2": 4.22, "asymmetry": 0.57, "isotope": "17O", "quadrupole_coupling_size_MHz": 2.61, "highest_NQR_line_MHz": 0.741}, "O2": {"Vzz_1e21_V_per_m2": 2.11, "asymmetry": 0.14, "isotope": "17O", "quadrupole_coupling_size_MHz": 1.3, "highest_NQR_line_MHz": 0.39}, "O3": {"Vzz_1e21_V_per_m2": 5.32, "asymmetry": 0.39, "isotope": "17O", "quadrupole_coupling_size_MHz": 3.29, "highest_NQR_line_MHz": 0.961}}}, "structure": {"cell": {"a": 8.64, "b": 5.496, "c": 7.682, "beta": 94.9}, "sites": [["K", "2a", 0, 0, 0], ["Fe", "2c", 0, 0, 0.5], ["Cr", "4i", 0.3743, 0, 0.7074], ["O", "4i", 0.2284, 0, 0.5568], ["O", "4i", 0.3152, 0, 0.8986], ["O", "8j", 0.0191, 0.2513, 0.3156]], "relaxed_in": "r²SCAN+U (U = 2.5 eV on Fe and 1 eV on Cr)", "starting_structure": "a calculated one from the Materials Project"}, "ground_state": {"method": "r²SCAN+U", "program": "dft", "energy_above_hull_meV_per_atom": 0, "magnetic_order": "antiferromagnetic"}, "run_times": {"this_property": ["r²SCAN+U single point with electric field gradients (24 atoms, 120 k-points, spin-polarised): 36 s on 16 vCPUs (AMD EPYC)."]}}